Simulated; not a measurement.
{"formula": "Y5CuBi3", "space_group": "P-62m", "property": "relaxed structure and formation energy", "method": {"name": "r²SCAN+rVV10", "program": "dft", "known_error": "On compounds with a large volume per atom in our tests, it missed measured formation enthalpies by 0.06 eV per atom and volumes by 1.7% on average. Its competing phases and elements may have used any of our builds. Put on one zero, their energies agreed within 0.13 meV per atom in nine of ten, but about one magnetic run in fifty ended in another state."}, "notes": ["The values with spin–orbit coupling rest on a further run, with no atom moved and the spins started along c. All the others leave it out. In our tests on four compounds of Pb, formation energies lay 0.12 eV per atom below measured enthalpies on average without the coupling, and 0.03 below with it.", "The hull is built from a list of measured and predicted phases of these elements, in the same method. Most of those were relaxed by a learned potential and then loosely by DFT, which in a few left the potential's cell as it was.", "In our tests the cohesive energies of 22 transition metals missed by 0.4 eV per atom on average, and a compound carries its elements' errors in proportion.", "Without spin–orbit coupling, which lowers free atoms of Tl, Pb, Bi and Po, the cohesive energy is too high.", "The states at the Fermi level are averaged over about 0.1 eV.", "A label such as Y1 counts that element's sites, in the structure's order.", "The formation energy is relative to hcp Y (ferromagnetic in r²SCAN+rVV10, unlike the real metal; the moments lower that metal by about 40 meV per Y atom), fcc Cu and rhombohedral Bi.", "Our list of phases has no other structure of this formula, so none was compared.", "r²SCAN+rVV10 can give a metal moments that are too large, or that the real one lacks, and can choose the wrong order."], "structure": {"cell": {"a": 9.247, "c": 6.425}, "sites": [["Y", "3f", 0.2437, 0, 0], ["Y", "3g", 0.7376, 0, 0.5], ["Y", "4h", "1/3", "2/3", 0.2506], ["Cu", "2e", 0, 0, 0.2862], ["Bi", "3f", 0.6089, 0, 0], ["Bi", "3g", 0.3834, 0, 0.5]], "relaxed_in": "r²SCAN+rVV10", "before_relaxation": {"source": "a guess, made by putting other elements into another crystal's structure, and relaxing or resizing it with learned potentials", "space_group": "P-62m", "cell": {"a": 9.219, "c": 6.455}, "sites": [["Y", "3f", 0.2524, 0, 0], ["Y", "3g", 0.7428, 0, 0.5], ["Y", "4h", "1/3", "2/3", 0.25], ["Cu", "2e", 0, 0, 0.2585], ["Bi", "3f", 0.6121, 0, 0], ["Bi", "3g", 0.3857, 0, 0.5]]}}, "values": {"formation_energy_eV_per_atom": -0.789, "energy_above_hull_meV_per_atom": 38, "cohesive_energy_eV_per_atom": 4.51, "band_gap_eV": 0.0, "states_at_fermi_level_per_eV_per_atom": 0.71, "unenhanced_sommerfeld_coefficient_mJ_per_K2_per_mol_of_atoms": 1.68, "density_g_per_cm3": 7.92, "volume_Å3_per_atom": 26.44, "magnetic_order": "ferromagnetic", "kind_of_order_is_decided_in_this_method": true, "net_moment_μB_per_formula_unit": 2.18, "formation_energy_with_spin_orbit_eV_per_atom": -0.763, "band_gap_with_spin_orbit_eV": 0.0, "states_at_fermi_level_with_spin_orbit_per_eV_per_atom": 0.7, "dimensions_of_bonding": 3, "is_polar": false, "nearest_neighbours_Å": {"Cu–Cu": 2.75, "Y–Cu": 2.79, "Y–Bi": 3.14, "Y–Y": 3.21}, "neighbours": {"Y1": "2 Cu at 2.91 Å, 5 Bi (2 at 3.16, 1 at 3.38 and 2 at 3.46 Å) and 10 Y (2 at 3.90, 4 at 3.92 and 4 at 3.98 Å)", "Y2": "2 Cu at 2.79 Å (59° apart), 5 Bi (2 at 3.14, 1 at 3.28 and 2 at 3.43 Å) and 4 Y at 3.81 Å", "Y3": "8 Y (2 at 3.21 to 3.22 and 6 at 3.81 to 3.92 Å) and 6 Bi (3 at 3.28 and 3 at 3.30 Å)", "Cu": "1 Cu at 2.75 Å and 6 Y (3 at 2.79 and 3 at 2.91 Å)", "Bi1": "9 Y at 3.16 to 3.43 Å", "Bi2": "9 Y at 3.14 to 3.46 Å"}, "shortest_distances_of_other_pairs_Å": {"Cu–Bi": 3.8, "Bi–Bi": 3.83}, "lowest_mixture_of_other_formulas": [{"formula": "Y5Bi3", "space_group": "Pnma", "share_of_atoms": 0.444, "formation_energy_eV_per_atom": -0.889, "structure_is_from": "the Materials Project"}, {"formula": "YBi", "space_group": "Fm-3m", "share_of_atoms": 0.333, "formation_energy_eV_per_atom": -1.141, "structure_is_from": "the Materials Project"}, {"formula": "YCu", "space_group": "Pnma", "share_of_atoms": 0.222, "formation_energy_eV_per_atom": -0.232, "structure_is_from": "the Materials Project"}], "energy_above_that_mixture_meV_per_atom": 38}, "notes_on_the_results": {"notes": ["DFT reaches this structure both by itself and after a learned potential has taken the relaxation's first steps. No distortion of lower symmetry was looked for, except any that an order of spins or orbitals brings, so the crystal may be unstable against one."]}, "run_times": {"relaxation_and_ground_state": ["The learned potential PET-MAD, first guess at the structure, which DFT may not use (18 atoms): 19 s on 4 vCPUs (AMD EPYC).", "r²SCAN+rVV10 single point, 3 runs (18 atoms): from 28 s (96 k-points, light settings) to 2.1 min (36 k-points, spin-polarised) on 4 vCPUs, summing to 3.2 min.", "r²SCAN+rVV10 single point, 15 runs (spin-polarised): from 13 s (18 atoms, 96 k-points, light settings) to 3.2 min (36 atoms, 48 k-points, light settings) on 16 vCPUs, summing to 17 min.", "r²SCAN+rVV10 relaxation, 8 runs (spin-polarised): from 28 s (18 atoms, 45 k-points, 5 steps) to 5.1 min (36 atoms, 144 k-points, 4 steps) on 16 vCPUs (AMD EPYC), summing to 17 min.", "r²SCAN+rVV10 single point, 4 runs (spin-polarised, light settings): from 42 s (18 atoms, 96 k-points) to 2.6 min (36 atoms, 48 k-points) on 16 vCPUs (AMD EPYC), summing to 6.8 min.", "r²SCAN+rVV10 single point with band energies (18 atoms, 288 k-points, bands at 68 k-points, spin-polarised): 77 s on 16 vCPUs (AMD EPYC).", "r²SCAN+rVV10 single point with density of states (18 atoms, 80 k-points, 640-point k-mesh for the density of states, spin-polarised): 27 s on 16 vCPUs (AMD EPYC).", "r²SCAN+rVV10+SOC single point with density of states (18 atoms, 80 k-points, 640-point k-mesh for the density of states): 85 s on 16 vCPUs (AMD EPYC).", "Together these used 12 vCPU-hours."]}}